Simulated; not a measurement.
{"material": "amorphous Si₆₂Al₃₈ oxide", "family": "silicate glasses and oxynitrides", "design": {"base": "Al", "second": "Si", "second_percent": 62, "third": null, "third_percent": 0, "fourth": null, "fourth_percent": 0, "nitrogen": 0}, "nominal_atomic_percent": {"Al": 13.52, "O": 64.41, "Si": 22.06}, "method": "The learned potential PET-MAD-S 1.6 cooled 6 melts of about 103 atoms (starting temperature 3800 to 4400 K) at 83 to 96 K/ps, with its pressure corrected to DFT's, to 45% of their starting temperature, and then to 300 K in a few ps. r²SCAN+rVV10 then relaxed each glass's atoms and volume at 0 K. Springs kept the hot anions from pairing. So fast a quench leaves more disorder than a real glass has, and the composition may really crystallise or unmix. VASP then calculated the cells in r²SCAN+rVV10 at one k-point, without spin. A cell counts as relaxed if no force is over 0.15 eV/Å. A learned potential proposes how the ions follow a strain or a field, and directions in which it slides are pinned. That can leave one cell's modulus a fifth too high. The moduli are Voigt's averages, an upper bound. Neighbours are counted within 1.32 times the cation's usual distance to its three nearest anions, and their means are over the cations. The mean bond length averages each kind of bond's median. The formation energy is from the elements' crystals and molecules, whose runs had their own cutoff and k-meshes, with no correction. The electrons' responses are plain r²SCAN's. The spectrum is of independent electrons on a finer mesh, with the empty bands raised by HSE06's shift. Tauc's line is fitted where α is 30,000 to 200,000 per cm, and no gap is given where it ends well below the cells' lowest transitions. The index is at 633 nm, from ε∞ in a finite field, with that spectrum's dispersion.", "check_against_measurements": {"summary": "Against measurements on dense films and bulk glasses of oxides and oxynitrides, this method's mean error, and its root-mean-square error in a change, were: density 1% low and 5% (45 cases); Young's modulus 18% low and 21% (29 cases); index 1% high and 3% (34 cases); dielectric constant κ 3% low and 37% (76 cases); Tauc gap 13% low and 23% (31 cases, and 1 with no value). Over amorphous materials of all sorts, they were 1% high and 2% for 50 bond lengths, and 1% high and 13% for 53 coordination numbers. No formation energy or thermal conductivity was compared.", "properties": {"density": {"bar": "met", "least_change_taken_as_resolved": "12%"}, "Young's modulus": {"bar": "missed, with an error in a change of 21% (23% among films), against a bar of 11% and 64% for predicting no change", "least_change_taken_as_resolved": "26%"}, "refractive index": {"bar": "missed, with an error in a change of 4.1% among films, against a bar of 3.5% and 19% for predicting no change", "least_change_taken_as_resolved": "7%"}, "dielectric constant κ": {"bar": "missed, with an error in a change of 37% (45% among films), against a bar of 15% and 90% for predicting no change", "least_change_taken_as_resolved": "57%"}, "Tauc gap": {"bar": "missed, with an error in a change of 23%, against a bar of 9% and 39% for predicting no change", "least_change_taken_as_resolved": "26%"}, "mean bond length": {"bar": "missed, with an error in a change of 2.7% among films, against a bar of 2% and 22% for predicting no change", "least_change_taken_as_resolved": "4%"}, "mean coordination number": {"bar": "missed, with an error in a change of 13% (15% among films), against a bar of 10% and 69% for predicting no change", "least_change_taken_as_resolved": "17%"}}}, "density_g_per_cm3": {"mean": 2.33, "standard_error": 0.034, "cells": 6}, "youngs_modulus_gpa": {"mean": 74.213, "standard_error": 1.744, "cells": 6}, "refractive_index": {"mean": 1.504, "standard_error": 0.009, "cells": 4}, "static_dielectric_constant": {"mean": 4.983, "standard_error": 0.246, "cells": 4}, "tauc_gap_ev": {"mean": 6.589, "standard_error": 0.075, "cells": 4}, "mean_coordination": {"mean": 4.059, "standard_error": 0.019, "cells": 6}, "mean_bond_length_angstrom": {"mean": 1.673, "standard_error": 0.003, "cells": 6}, "formation_energy_ev_per_atom": {"mean": -3.01, "standard_error": 0.004, "cells": 6}, "reuss_lower_bound_on_youngs_modulus_gpa": 67.061, "neighbours": {"Al": {"O": {"number": 4.119, "median_distance_angstrom": 1.762}}, "O": {"Al": {"number": 0.869, "median_distance_angstrom": 1.762}, "Si": {"number": 1.374, "median_distance_angstrom": 1.617}}, "Si": {"O": {"number": 4.022, "median_distance_angstrom": 1.617}}}, "spectrum": {"note": "Near and below the gap it includes the defect states that so fast a quench leaves.", "photon_energy_ev": [5.6, 6.1, 6.6, 7.1, 7.6, 8.1, 8.6, 9.1, 9.6], "epsilon_2": [0.002, 0.004, 0.019, 0.063, 0.14, 0.281, 0.449, 0.626, 0.85]}, "notes_on_the_results": {"remarks": ["HSE06's highest filled and lowest empty levels at Γ, which may be a defect's, lie 5.91, 6.00, 6.12, 5.45 eV apart in the cells. It puts the six levels on each side of the gap 1.13 eV further apart, on average, than r²SCAN does.", "Tauc's line is fitted to the cells' mean r²SCAN spectrum of independent electrons, raised by that much, where α is 30,000 to 200,000 cm⁻¹. α first reaches 10,000 cm⁻¹ at 7.00 eV and 100,000 cm⁻¹ at 8.55 eV.", "The cells' own indices are 1.528, 1.487, 1.506, 1.497, and those cells' mean density is 2.368 g/cm³."]}, "run_times": ["melt and quench on the learned potential PET-MAD-S 1.6, 2 runs (101 atoms): 3,307 to 3,477 s each on 4 vCPUs (Intel Xeon).", "r²SCAN+rVV10 relaxation in VASP, 6 runs (101 to 104 atoms): 193 to 705 s each on 16 vCPUs (AMD EPYC).", "r²SCAN response to a field in VASP, 4 runs (101 to 104 atoms): 672 to 1,822 s each on 16 vCPUs (AMD EPYC, Intel Xeon).", "r²SCAN response to a field in VASP (again, by damped steps, as the Born charges had missed their sum rule), 3 runs (101 to 104 atoms): 1,246 to 2,626 s each on 16 vCPUs (AMD EPYC, Intel Xeon).", "r²SCAN+rVV10 force constants in VASP, 4 runs (101 to 104 atoms): 459 to 952 s each on 16 vCPUs (AMD EPYC).", "r²SCAN+rVV10 elastic constants in VASP, 6 runs (101 to 104 atoms): 688 to 1,533 s each on 16 vCPUs (AMD EPYC).", "HSE06 levels in VASP, 4 runs (101 to 104 atoms): 104 to 144 s each on 16 vCPUs (AMD EPYC, Intel Xeon).", "r²SCAN optical spectrum in VASP, 4 runs (101 to 104 atoms): 333 to 836 s each on 16 vCPUs (AMD EPYC, Intel Xeon).", "melt and quench on the learned potential PET-MAD-S 1.6 (with VASP's single points, to correct its pressure), 4 runs (104 atoms): 5,694 to 7,646 s each on 4 vCPUs (AMD EPYC)."]}